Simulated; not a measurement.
{"material": "Ag(001) on YB₆(111) (calcium hexaboride structure)", "family": "metal films on borides", "design": {"metal": "Ag(001)", "substrate": "YB6(111)"}, "interface": "Ag(001) on YB₆(111) (calcium hexaboride structure)", "metal_structure": "fcc", "model": "A clean film on a clean face, at 0 K. It is strained to a common cell with at least six of its atoms to a layer, and never to a smaller one or a multiple of that, even where the two lattices match, so it usually meets the face at many different sites. The work of adhesion is the work to part them, or twice the metal's surface energy if that is less. The contact angle follows from it by the Young–Dupré equation.", "method": "r²SCAN+rVV10 with PAW at 450 eV, in the DFT code. The learned potential PET-MAD searched for the face's reconstruction and the film's placing, and DFT relaxed the lowest that it found, with the ceramic's lower half held and the film's outer layers rigid. There is no dipole correction. Each material's crystal and surface energy, and an insulator's band edges, were calculated once beforehand, and aren't among this design's timed runs.", "check_against_measurements": {"summary": "The work of adhesion was compared with published wetting, mostly read at second hand (Samsonov 1973, Passerone 2006 and 2007, and others). Nearly all is of liquid drops, whose works were divided by 0.78, the median ratio of the liquids' measured tensions to the calculated surface energies. On 18 pairs, changes were 1.21 J/m² off, against 1.36 for predicting none. All 18 were calculated to wet fully, though 13 were measured at over 90°, perhaps on oxidised faces. Each value is then twice the metal's surface energy, whatever the substrate. With one disputed pair, Cu on TiB₂, the method is no better than predicting no change. The height is unchecked. Those pairs are all on TiB₂, ZrB₂ and HfB₂, so the other borides are unchecked, as are films of Sb, Bi and compounds.", "properties": {"work of adhesion": {"bar": "missed, with an error in a change of 1.21 J/m² where at most 0.45 was allowed, and 55% of signs right where 80% were needed", "least_change_taken_as_resolved": "1.3 J/m²"}}}, "work_of_adhesion_J_per_m2": 1.46, "work_to_part_J_per_m2": 1.46, "work_to_part_before_sides_relax_J_per_m2": 1.6, "work_to_part_by_PET_MAD_J_per_m2": 1.05, "given_back_as_sides_relax_J_per_m2": {"film": 0.02, "ceramic": 0.12}, "contact_angle_degrees": 83, "metal_surface_energy_J_per_m2": 1.29, "ceramic_surface_energy_mean_of_both_faces_J_per_m2": 1.6, "first_layer_above_highest_ceramic_atom_angstrom": 1.93, "first_layer_to_nearest_ceramic_atom": {"Ag–B": {"least_angstrom": 2.29, "mean_angstrom": 2.42, "film_atoms": 10, "film_atoms_near_the_least": 10, "near_means_within_angstrom": 0.35}, "Ag–Y": {"least_angstrom": 3.08, "mean_angstrom": 3.31, "film_atoms": 10, "film_atoms_near_the_least": 8, "near_means_within_angstrom": 0.35}}, "in_the_top_angstrom_of_a_cell_of_the_bare_face": "6 B and 1 Y", "area_angstrom2": 86.7, "film_principal_strains": [0.0415, 0.0022], "angle_as_laid_between_film_shortest_in_plane_bond_and_face_shortest_repeat_degrees": 0.0, "k_mesh": [5, 2, 1], "crystals": ["YB₆ is indexed in Pm-3m, with a = 4.084 Å, as DFT relaxed it. It started from the Materials Project's entry mp-2203, which PET-MAD relaxed first."], "structure_relaxed_by_PET_MAD": {"cell_angstrom": [[5.776, 0.0, 0.0], [2.888, 15.007, 0.0], [0.0, 0.0, 26.989]], "elements": ["B", "B", "B", "B", "B", "B", "B", "B", "B", "Y", "Y", "Y", "B", "B", "B", "B", "B", "B", "B", "B", "B", "B", "B", "B", "B", "B", "B", "B", "B", "B", "Y", "Y", "Y", "B", "B", "B", "B", "B", "B", "B", "B", "B", "B", "B", "B", "B", "B", "B", "B", "B", "B", "Y", "Y", "Y", "B", "B", "B", "B", "B", "B", "B", "B", "B", "B", "B", "B", "B", "B", "B", "B", "B", "B", "Y", "Y", "Y", "B", "B", "B", "B", "B", "B", "B", "B", "B", "Ag", "Ag", "Ag", "Ag", "Ag", "Ag", "Ag", "Ag", "Ag", "Ag", "Ag", "Ag", "Ag", "Ag", "Ag", "Ag", "Ag", "Ag", "Ag", "Ag", "Ag", "Ag", "Ag", "Ag", "Ag", "Ag", "Ag", "Ag", "Ag", "Ag", "Ag", "Ag", "Ag", "Ag", "Ag", "Ag", "Ag", "Ag", "Ag", "Ag"], "positions_angstrom": [[3.692, 4.54, 5.501], [6.58, 9.542, 5.501], [3.692, 14.544, 5.501], [2.086, 4.538, 5.502], [4.974, 9.541, 5.502], [7.862, 14.543, 5.502], [5.777, 0.928, 5.5], [2.888, 5.93, 5.5], [5.777, 10.932, 5.5], [2.886, 1.671, 6.113], [5.774, 6.673, 6.113], [2.886, 11.676, 6.113], [4.915, 3.833, 6.274], [2.027, 8.835, 6.274], [4.915, 13.837, 6.274], [0.862, 3.832, 6.275], [3.75, 8.835, 6.275], [6.638, 13.837, 6.275], [5.776, 2.34, 6.273], [2.888, 7.342, 6.273], [5.776, 12.345, 6.273], [0.869, 2.832, 7.724], [3.757, 7.835, 7.724], [6.645, 12.837, 7.724], [4.907, 2.833, 7.724], [2.018, 7.835, 7.724], [4.907, 12.837, 7.724], [5.776, 4.338, 7.724], [2.888, 9.341, 7.724], [5.776, 14.343, 7.724], [5.776, 0.007, 8.303], [2.888, 5.01, 8.303], [5.776, 10.012, 8.303], [2.018, 2.17, 8.683], [4.906, 7.172, 8.683], [7.794, 12.174, 8.683], [3.758, 2.17, 8.683], [6.646, 7.172, 8.683], [3.758, 12.174, 8.683], [2.888, 0.663, 8.683], [5.776, 5.665, 8.683], [2.888, 10.667, 8.683], [3.767, 1.167, 10.114], [6.647, 6.176, 10.084], [3.763, 11.172, 10.107], [2.016, 1.162, 10.117], [4.906, 6.174, 10.083], [7.793, 11.167, 10.108], [2.888, 2.682, 10.085], [5.774, 7.69, 10.088], [2.886, 12.681, 10.116], [5.811, 3.267, 10.642], [2.896, 8.275, 10.719], [5.783, 13.368, 10.917], [4.907, 0.507, 11.098], [2.027, 5.527, 11.006], [4.908, 10.51, 11.073], [0.876, 0.501, 11.102], [3.749, 5.525, 11.004], [6.647, 10.505, 11.074], [2.887, 4.024, 10.992], [5.772, 9.004, 11.047], [2.885, 13.999, 11.098], [3.753, 4.52, 12.423], [6.642, 9.461, 12.501], [3.763, 14.499, 12.548], [2.027, 4.52, 12.428], [4.907, 9.466, 12.502], [7.787, 14.506, 12.548], [5.78, 0.997, 12.559], [2.891, 6.004, 12.456], [5.781, 10.993, 12.531], [2.922, 1.88, 12.766], [5.773, 6.571, 12.696], [2.897, 11.382, 12.831], [4.962, 3.866, 13.257], [2.054, 8.747, 13.358], [4.92, 13.801, 13.488], [0.818, 3.867, 13.266], [3.713, 8.758, 13.364], [6.628, 13.815, 13.494], [5.778, 2.425, 13.357], [2.891, 7.298, 13.438], [5.782, 12.342, 13.492], [7.242, 15.393, 15.339], [10.178, 15.384, 15.332], [10.166, 18.306, 15.399], [10.14, 21.584, 15.384], [10.196, 24.593, 15.458], [10.153, 27.48, 15.378], [7.23, 18.317, 15.409], [7.233, 21.574, 15.392], [13.087, 24.558, 15.427], [12.996, 27.457, 15.384], [5.814, 13.962, 17.446], [8.702, 13.965, 17.397], [8.706, 16.901, 17.428], [8.699, 19.981, 17.343], [8.713, 22.993, 17.421], [8.713, 25.994, 17.447], [11.591, 16.935, 17.427], [11.583, 19.951, 17.35], [11.6, 22.981, 17.468], [11.606, 26.028, 17.44], [7.264, 15.468, 19.451], [10.152, 15.468, 19.451], [10.152, 18.47, 19.451], [10.152, 21.471, 19.451], [10.152, 24.472, 19.451], [10.152, 27.474, 19.451], [7.264, 18.47, 19.451], [7.264, 21.471, 19.451], [13.04, 24.472, 19.451], [13.04, 27.474, 19.451], [5.819, 13.967, 21.489], [8.708, 13.967, 21.489], [8.708, 16.969, 21.489], [8.708, 19.97, 21.489], [8.708, 22.972, 21.489], [8.708, 25.973, 21.489], [11.596, 16.969, 21.489], [11.596, 19.97, 21.489], [11.596, 22.972, 21.489], [11.596, 25.973, 21.489]]}, "structure_relaxed_by_DFT": {"cell_angstrom": [[5.776, 0.0, 0.0], [2.888, 15.007, 0.0], [0.0, 0.0, 26.989]], "elements": ["B", "B", "B", "B", "B", "B", "B", "B", "B", "Y", "Y", "Y", "B", "B", "B", "B", "B", "B", "B", "B", "B", "B", "B", "B", "B", "B", "B", "B", "B", "B", "Y", "Y", "Y", "B", "B", "B", "B", "B", "B", "B", "B", "B", "B", "B", "B", "B", "B", "B", "B", "B", "B", "Y", "Y", "Y", "B", "B", "B", "B", "B", "B", "B", "B", "B", "B", "B", "B", "B", "B", "B", "B", "B", "B", "Y", "Y", "Y", "B", "B", "B", "B", "B", "B", "B", "B", "B", "Ag", "Ag", "Ag", "Ag", "Ag", "Ag", "Ag", "Ag", "Ag", "Ag", "Ag", "Ag", "Ag", "Ag", "Ag", "Ag", "Ag", "Ag", "Ag", "Ag", "Ag", "Ag", "Ag", "Ag", "Ag", "Ag", "Ag", "Ag", "Ag", "Ag", "Ag", "Ag", "Ag", "Ag", "Ag", "Ag", "Ag", "Ag", "Ag", "Ag"], "positions_angstrom": [[3.692, 4.54, 5.501], [6.58, 9.542, 5.501], [3.692, 14.544, 5.501], [2.086, 4.538, 5.502], [4.974, 9.541, 5.502], [7.862, 14.543, 5.502], [5.777, 0.928, 5.5], [2.888, 5.93, 5.5], [5.777, 10.932, 5.5], [2.886, 1.671, 6.113], [5.774, 6.673, 6.113], [2.886, 11.676, 6.113], [4.915, 3.833, 6.274], [2.027, 8.835, 6.274], [4.915, 13.837, 6.274], [0.862, 3.832, 6.275], [3.75, 8.835, 6.275], [6.638, 13.837, 6.275], [5.776, 2.34, 6.273], [2.888, 7.342, 6.273], [5.776, 12.345, 6.273], [0.869, 2.832, 7.724], [3.757, 7.835, 7.724], [6.645, 12.837, 7.724], [4.907, 2.833, 7.724], [2.018, 7.835, 7.724], [4.907, 12.837, 7.724], [5.776, 4.338, 7.724], [2.888, 9.341, 7.724], [5.776, 14.343, 7.724], [5.776, 0.007, 8.303], [2.888, 5.01, 8.303], [5.776, 10.012, 8.303], [2.018, 2.17, 8.683], [4.906, 7.172, 8.683], [7.794, 12.174, 8.683], [3.758, 2.17, 8.683], [6.646, 7.172, 8.683], [3.758, 12.174, 8.683], [2.888, 0.663, 8.683], [5.776, 5.665, 8.683], [2.888, 10.667, 8.683], [3.764, 1.167, 10.12], [6.65, 6.175, 10.091], [3.76, 11.168, 10.11], [2.01, 1.17, 10.116], [4.912, 6.174, 10.093], [7.79, 11.168, 10.109], [2.888, 2.683, 10.089], [5.778, 7.687, 10.091], [2.887, 12.686, 10.112], [5.748, 3.381, 10.485], [2.926, 8.326, 10.529], [5.78, 13.362, 10.603], [4.903, 0.513, 11.111], [2.031, 5.531, 11.022], [4.902, 10.506, 11.072], [0.873, 0.514, 11.106], [3.761, 5.529, 11.026], [6.646, 10.505, 11.071], [2.892, 4.025, 11.005], [5.773, 9.003, 11.048], [2.889, 13.999, 11.094], [3.76, 4.518, 12.441], [6.641, 9.472, 12.498], [3.769, 14.489, 12.534], [2.036, 4.521, 12.443], [4.909, 9.476, 12.507], [7.796, 14.489, 12.54], [5.78, 0.989, 12.568], [2.899, 6.006, 12.477], [5.777, 11.003, 12.52], [2.862, 1.841, 12.723], [5.823, 6.661, 12.677], [2.886, 11.461, 12.746], [4.975, 3.844, 13.257], [2.065, 8.76, 13.347], [4.948, 13.816, 13.459], [0.823, 3.842, 13.26], [3.705, 8.771, 13.362], [6.617, 13.812, 13.461], [5.786, 2.409, 13.396], [2.888, 7.315, 13.448], [5.783, 12.354, 13.46], [7.222, 15.411, 15.337], [10.159, 15.404, 15.345], [10.136, 18.354, 15.406], [10.15, 21.57, 15.401], [10.159, 24.55, 15.453], [10.137, 27.469, 15.37], [7.234, 18.354, 15.402], [7.218, 21.573, 15.386], [13.021, 24.55, 15.453], [12.995, 27.471, 15.369], [5.802, 13.97, 17.412], [8.687, 13.97, 17.34], [8.689, 16.906, 17.384], [8.688, 20.0, 17.319], [8.692, 22.992, 17.375], [8.689, 25.993, 17.385], [11.579, 16.942, 17.368], [11.576, 19.951, 17.302], [11.582, 22.984, 17.453], [11.58, 26.037, 17.386], [7.247, 15.474, 19.356], [10.135, 15.474, 19.356], [10.135, 18.475, 19.356], [10.135, 21.477, 19.356], [10.135, 24.478, 19.356], [10.135, 27.479, 19.356], [7.247, 18.475, 19.356], [7.247, 21.477, 19.356], [13.023, 24.478, 19.356], [13.023, 27.479, 19.356], [5.803, 13.973, 21.394], [8.691, 13.973, 21.394], [8.691, 16.974, 21.394], [8.691, 19.976, 21.394], [8.691, 22.977, 21.394], [8.691, 25.979, 21.394], [11.579, 16.974, 21.394], [11.579, 19.976, 21.394], [11.579, 22.977, 21.394], [11.579, 25.979, 21.394]]}, "run_times": ["search of a film's placings with PET-MAD (124 atoms): 64 s on 16 vCPUs (AMD EPYC).", "r²SCAN+rVV10 relaxation of a slab, 5 runs (40 to 124 atoms): 48 to 506 s each on 16 vCPUs (AMD EPYC, Intel Xeon)."]}